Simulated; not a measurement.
{"formula": "Zr5Ga3", "space_group": "P6_3/mcm", "property": "magnetic ordering temperature, exchange couplings and magnons", "method": {"name": "r²SCAN linear response, with a classical Monte Carlo", "program": "The DFT code and UppASD 6.0.2"}, "notes": ["The spins are turned slightly, with all the electrons free to relax, and the energy is mapped on E = −Σ J e·e over pairs of unit vectors, so a positive J favours parallel spins.", "The Curie–Weiss temperature is much rougher than an ordering temperature, and can have the wrong sign where couplings compete.", "A coupling's neighbours are the number of such pairs that an atom of its first site has, on average.", "An element's sites are numbered as they come in the structure."], "caution": "Some of these results are doubtful; see the notes after them.", "structure": {"cell": {"a": 8.091, "c": 5.768}, "sites": [["Zr", "4d", "1/3", "2/3", 0], ["Zr", "6g", 0.2429, 0, 0.25], ["Ga", "6g", 0.6079, 0, 0.25]], "relaxed_in": "r²SCAN", "starting_structure": "a calculated one from the Materials Project"}, "values": {"curie_temperature_K": 50, "mean_field_temperature_K": 123, "curie_weiss_temperature_K": 123, "model_keeps_the_order": true, "magnon_bandwidth_meV": 200, "mean_spins_with_what_they_induce_μB": {"Zr1": 0.6}, "chief_couplings": [{"pair": "Zr1–Zr1", "distance_Å": 2.88, "neighbours": 2, "J_meV": 14.3}, {"pair": "Zr1–Zr1", "distance_Å": 4.67, "neighbours": 3, "J_meV": -0.6}, {"pair": "Zr1–Zr1", "distance_Å": 5.77, "neighbours": 2, "J_meV": 1.8}, {"pair": "Zr1–Zr1", "distance_Å": 7.42, "neighbours": 6, "J_meV": 0.5}, {"pair": "Zr1–Zr1", "distance_Å": 8.59, "neighbours": 12, "J_meV": 0.29}, {"pair": "Zr1–Zr1", "distance_Å": 8.65, "neighbours": 2, "J_meV": -2.2}, {"pair": "Zr1–Zr1", "distance_Å": 11.54, "neighbours": 2, "J_meV": -1.2}]}, "ground_state": {"method": "r²SCAN", "program": "dft", "energy_above_hull_meV_per_atom": 4, "magnetic_order": "ferromagnetic"}, "notes_on_the_results": {"notes": ["No d or f shell in it has a moment of over 0.25 μB, so the model takes the atoms with the largest moments for its spins. Such moments needn't act as rigid spins, so its temperatures may be far off.", "In this calculation it is a metal. The moment on Zr2 (0.15 μB) counts as induced, and not as a spin. Induced moments are by Hirshfeld's partitioning.", "All of one atom's couplings add up to: Zr1 +31.9 meV. The model fades them out between 12 and 24 Å, and each sum is of the faded ones, though the chief couplings are given whole.", "Cooled in UppASD, the model ends in a spiral with a period of about 75 Å, 0.03 meV per spin below this order. That gain is only 0.2% of the cooled state's energy. In that state the Zr1–Zr1 pairs at 8.65 Å that are parallel in this order have a mean cosine of +0.75, and the Zr1–Zr1 pairs at 11.54 Å that are parallel in this order have a mean cosine of +0.57. That is so near to this order that it counts as the same. But the DFT code, with all the couplings that its k-mesh gives and none faded out, warned that the order is unstable. So it is doubtful that the order holds, though the model keeps it.", "Moments this small change their size as they turn, which the model leaves out, so the temperatures may be wrong by a factor of two or more.", "The magnons are from linear spin-wave theory without anisotropy, and some spins twist almost freely, at least in one direction, so no stiffness is given for the long waves. The higher magnons would be broadened by the electrons' spin flips. The model holds these small moments at a fixed size, so its magnons may be far off.", "The response is on a k-mesh of 324 points, with a smearing of 0.1 eV.", "A metal's distant couplings converge slowly. In our test on 142 metals of up to 16 atoms, by the force theorem, a k-mesh 1.5 times as fine, with the couplings faded out by 36 Å, changed the mean-field temperature by a median 1%. It changed those stiffnesses and magnon speeds that we would give as values by a median 3%, and one in ten by over 14%, and it reversed the order's stability against small turns in 9 of the metals.", "The remaining notes are on the crystal's structure and ground state.", "Learned potentials relaxed some other structures of this formula and put them higher, and DFT didn't calculate them, so one may still be lower.", "DFT often gives a metal weak moments that the real one lacks, so this one's may not be real."]}, "run_times": {"this_property": ["r²SCAN single point (16 atoms, 80 k-points, spin-polarised, light settings): 11 s on 4 vCPUs (AMD EPYC).", "r²SCAN single point with exchange couplings (16 atoms, 324 k-points, spin-polarised): 9.9 min on 16 vCPUs (Intel Xeon).", "UppASD, classical Heisenberg Monte Carlo temperature scan with the model's ground state and spin waves (4 spins and 1,388 couplings per cell, supercells of some thousands of spins): 9.9 min on 2 vCPUs (AMD EPYC).", "Together these used 3.0 vCPU-hours."]}}